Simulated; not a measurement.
{"formula": "Y3Mg3Rh2Ir", "space_group": "P-62m", "property": "relaxed structure and formation energy", "method": {"name": "r²SCAN", "program": "dft", "known_error": "On alloys and other crystals with few anions or none in our tests, it missed measured formation enthalpies by 0.05 eV per atom and volumes by 1.5% on average. Its competing phases and elements may have used any of our builds. Put on one zero, their energies agreed within 0.13 meV per atom in nine of ten, but about one magnetic run in fifty ended in another state."}, "notes": ["A learned potential took the relaxation's first steps, and DFT finished it. No distortion of lower symmetry was looked for, except any that an order of spins or orbitals brings, so the crystal may be unstable against one.", "The values with spin–orbit coupling rest on a further run, with no atom moved. All the others leave it out.", "The hull is built from a list of measured and predicted phases of these elements, in the same method. Most of those were relaxed by a learned potential and then loosely by DFT, which in a few left the potential's cell as it was.", "In our tests the cohesive energies of 22 transition metals missed by 0.4 eV per atom on average, and a compound carries its elements' errors in proportion.", "The states at the Fermi level are averaged over about 0.1 eV.", "The formation energy is relative to hcp Y (ferromagnetic in r²SCAN, unlike the real metal; the moments lower that metal by about 40 meV per Y atom), hcp Mg, fcc Rh and fcc Ir.", "Our list of phases has no other structure of this formula, so none was compared."], "structure": {"cell": {"a": 7.248, "c": 4.066}, "sites": [["Y", "3f", 0.409, 0, 0], ["Mg", "3g", 0.7571, 0, 0.5], ["Rh", "2d", "1/3", "2/3", 0.5], ["Ir", "1a", 0, 0, 0]], "relaxed_in": "r²SCAN", "before_relaxation": {"source": "a calculated one from the Open Quantum Materials Database", "space_group": "P-62m", "cell": {"a": 7.274, "c": 4.084}, "sites": [["Y", "3f", 0.4085, 0, 0], ["Mg", "3g", 0.7563, 0, 0.5], ["Rh", "2d", "1/3", "2/3", 0.5], ["Ir", "1a", 0, 0, 0]]}}, "values": {"formation_energy_eV_per_atom": -0.668, "energy_above_hull_meV_per_atom": 13, "cohesive_energy_eV_per_atom": 4.61, "band_gap_eV": 0.0, "states_at_fermi_level_per_eV_per_atom": 0.49, "unenhanced_sommerfeld_coefficient_mJ_per_K2_per_mol_of_atoms": 1.16, "density_g_per_cm3": 6.62, "volume_Å3_per_atom": 20.55, "magnetic_order": "none", "formation_energy_with_spin_orbit_eV_per_atom": -0.66, "band_gap_with_spin_orbit_eV": 0.0, "states_at_fermi_level_with_spin_orbit_per_eV_per_atom": 0.51, "dimensions_of_bonding": 3, "is_polar": false, "nearest_neighbours_Å": {"Mg–Ir": 2.69, "Mg–Rh": 2.8, "Y–Ir": 2.96}, "neighbours": {"Y": "1 Ir at 2.96 Å, 4 Rh at 2.99 Å and 6 Mg (2 at 3.24 and 4 at 3.29 Å)", "Mg": "2 Ir at 2.69 Å, 2 Rh at 2.80 Å, 2 Mg at 3.05 Å and 6 Y (2 at 3.24 and 4 at 3.29 Å)", "Rh": "3 Mg at 2.80 Å and 6 Y at 2.99 Å", "Ir": "6 Mg at 2.69 Å and 3 Y at 2.96 Å"}, "shortest_distances_of_other_pairs_Å": {"Y–Y": 3.8}, "lowest_mixture_of_other_formulas": [{"formula": "YMgRh", "space_group": "Pnma", "share_of_atoms": 0.667, "formation_energy_eV_per_atom": -0.664, "structure_is_by_analogy": true}, {"formula": "YMgIr", "space_group": "Pnma", "share_of_atoms": 0.333, "formation_energy_eV_per_atom": -0.714, "structure_is_from": "OQMD"}], "energy_above_that_mixture_meV_per_atom": 13}, "notes_on_the_results": {"notes": ["No lower state came from starting with parallel or opposed spins."]}, "run_times": {"relaxation_and_ground_state": ["The learned potential PET-MAD, first guess at the structure, which DFT may not use (9 atoms): 11 s on 4 vCPUs (Intel Xeon).", "r²SCAN single point, 11 runs: from 8 s (9 atoms, 225 k-points, spin-polarised, light settings) to 41 s (18 atoms, 5×5×5 k-mesh, spin-polarised, light settings) on 4 vCPUs (AMD EPYC), summing to 3.3 min.", "r²SCAN single point, 3 runs (18 atoms, spin-polarised, light settings): from 24 s (180 k-points) to 39 s (162 k-points) on 16 vCPUs (AMD EPYC), summing to 94 s.", "r²SCAN relaxation (9 atoms, 243 k-points, 5 steps): 16 s on 4 vCPUs (AMD EPYC).", "r²SCAN single point with band energies (9 atoms, 360 k-points, bands at 120 k-points): 13 s on 16 vCPUs (AMD EPYC).", "r²SCAN single point with density of states (9 atoms, 112 k-points, 896-point k-mesh for the density of states): 15 s on 4 vCPUs (AMD EPYC).", "r²SCAN+SOC single point with density of states (9 atoms, 112 k-points, 896-point k-mesh for the density of states): 18 s on 16 vCPUs (AMD EPYC).", "Together these used 49 vCPU-minutes."]}}